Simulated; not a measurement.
{"formula": "Zn5Se4S", "space_group": "P3m1", "property": "Raman spectrum", "method": {"name": "harmonic modes at Γ, from force constants, Born charges and Raman tensors by perturbation theory in r²SCAN, with Placzek's formula for a powder's areas at 532 nm and 300 K, off resonance", "program": "The DFT code, with our own scripts for the modes, their symmetries and their areas", "known_error": "In our tests on 40 insulators, half of 110 measured Raman lines were met within 1.4%, and nine in ten within 7%; the line of largest area was the one that is measured strongest in 8 of 10 crystals (whose spectra we took from memory), and no efficiency was set against a measured one."}, "notes": ["Strongest means of largest area. Widths aren't calculated, and a narrow line may stand taller.", "Only a few kinds of bond are examined in naming a mode's motion, so it may also stretch others.", "Polar modes are given at their transverse frequencies, with only the Raman area that is scattered within about 15 cm⁻¹ of those. Their longitudinal and oblique waves scatter at other frequencies, and are left out of the lines, the total and the shares.", "Stability away from Γ wasn't calculated.", "The remaining notes are on the crystal's structure and ground state.", "The gap in r²SCAN is typically 20 to 30% too narrow, by our tests."], "caution": "Some of these results are doubtful; see the notes after them.", "values": {"lines_allowed_by_symmetry": 38, "strongest_line_cm-1": 51, "strongest_line_percent_of_area": 13, "strongest_line_efficiency_1e-9_per_cm_per_sr": 8.7, "total_efficiency_1e-9_per_cm_per_sr": 69, "lines": [{"frequency_cm-1": 22, "symmetry": "E", "area_percent_of_strongest": null, "kinetic_energy_and_motion": "Se 50%, Zn 48%"}, {"frequency_cm-1": 22, "symmetry": "E", "area_percent_of_strongest": null, "kinetic_energy_and_motion": "Zn 50%, Se 44%"}, {"frequency_cm-1": 39, "symmetry": "E", "area_percent_of_strongest": null, "kinetic_energy_and_motion": "Se 51%, Zn 48%"}, {"frequency_cm-1": 40, "symmetry": "E", "area_percent_of_strongest": null, "kinetic_energy_and_motion": "Zn 51%, Se 45%"}, {"frequency_cm-1": 49, "symmetry": "E", "area_percent_of_strongest": null, "kinetic_energy_and_motion": "Se 50%, Zn 49%"}, {"frequency_cm-1": 51, "symmetry": "A1", "area_percent_of_strongest": 100, "kinetic_energy_and_motion": "Se 49%, Zn 48%"}, {"frequency_cm-1": 51, "symmetry": "E", "area_percent_of_strongest": "<1", "kinetic_energy_and_motion": "Zn 52%, Se 46%"}, {"frequency_cm-1": 52, "symmetry": "A1", "area_percent_of_strongest": "<1", "kinetic_energy_and_motion": "Zn 51%, Se 43%"}, {"frequency_cm-1": 54, "symmetry": "E", "area_percent_of_strongest": "<1", "kinetic_energy_and_motion": "Zn 51%, Se 49%"}, {"frequency_cm-1": 59, "symmetry": "E", "area_percent_of_strongest": 1, "kinetic_energy_and_motion": "Zn 67%, S 18%, Se 15%"}, {"frequency_cm-1": 62, "symmetry": "E", "area_percent_of_strongest": 32, "kinetic_energy_and_motion": "Zn 67%, Se 18%"}, {"frequency_cm-1": 97, "symmetry": "A1", "area_percent_of_strongest": "<1", "kinetic_energy_and_motion": "Se 50%, Zn 49%"}, {"frequency_cm-1": 100, "symmetry": "A1", "area_percent_of_strongest": 23, "kinetic_energy_and_motion": "Zn 54%, Se 40%"}, {"frequency_cm-1": 135, "symmetry": "A1", "area_percent_of_strongest": "<1", "kinetic_energy_and_motion": "Zn 52%, Se 47%"}, {"frequency_cm-1": 142, "symmetry": "A1", "area_percent_of_strongest": 1, "kinetic_energy_and_motion": "Zn 63%, Se 30%"}, {"frequency_cm-1": 167, "symmetry": "A1", "area_percent_of_strongest": 51, "kinetic_energy_and_motion": "Zn 70%, Se 27%"}, {"frequency_cm-1": 167, "symmetry": "A1", "area_percent_of_strongest": 26, "kinetic_energy_and_motion": "Zn 66%, Se 32%"}, {"frequency_cm-1": 180, "symmetry": "A1", "area_percent_of_strongest": 97, "kinetic_energy_and_motion": "Zn 83%"}, {"frequency_cm-1": 206, "symmetry": "A1", "area_percent_of_strongest": 22, "kinetic_energy_and_motion": "Se 50%, Zn 49%; stretches Zn–Se"}, {"frequency_cm-1": 207, "symmetry": "E", "area_percent_of_strongest": 13, "kinetic_energy_and_motion": "Zn 51%, Se 49%; stretches Zn–Se"}, {"frequency_cm-1": 207, "symmetry": "E", "area_percent_of_strongest": 25, "kinetic_energy_and_motion": "Zn 52%, Se 48%; stretches Zn–Se"}, {"frequency_cm-1": 207, "symmetry": "E", "area_percent_of_strongest": 54, "kinetic_energy_and_motion": "Se 51%, Zn 49%; stretches Zn–Se"}, {"frequency_cm-1": 208, "symmetry": "E", "area_percent_of_strongest": 7, "kinetic_energy_and_motion": "Zn 50%, Se 50%; stretches Zn–Se"}, {"frequency_cm-1": 208, "symmetry": "E", "area_percent_of_strongest": 6, "kinetic_energy_and_motion": "Zn 52%, Se 48%; stretches Zn–Se"}, {"frequency_cm-1": 209, "symmetry": "E", "area_percent_of_strongest": 10, "kinetic_energy_and_motion": "Zn 53%, Se 47%; stretches Zn–Se"}, {"frequency_cm-1": 210, "symmetry": "E", "area_percent_of_strongest": "<1", "kinetic_energy_and_motion": "Zn 54%, Se 46%; stretches Zn–Se"}, {"frequency_cm-1": 211, "symmetry": "E", "area_percent_of_strongest": 45, "kinetic_energy_and_motion": "Zn 54%, Se 46%; stretches Zn–Se"}, {"frequency_cm-1": 218, "symmetry": "A1", "area_percent_of_strongest": 5, "kinetic_energy_and_motion": "Se 62%, Zn 38%; stretches Zn–Se"}, {"frequency_cm-1": 224, "symmetry": "A1", "area_percent_of_strongest": 23, "kinetic_energy_and_motion": "Se 58%, Zn 42%; stretches Zn–Se"}, {"frequency_cm-1": 232, "symmetry": "A1", "area_percent_of_strongest": 11, "kinetic_energy_and_motion": "Se 53%, Zn 46%; stretches Zn–Se"}, {"frequency_cm-1": 238, "symmetry": "A1", "area_percent_of_strongest": 10, "kinetic_energy_and_motion": "Se 51%, Zn 48%; stretches Zn–Se"}, {"frequency_cm-1": 239, "symmetry": "A1", "area_percent_of_strongest": 33, "kinetic_energy_and_motion": "Se 51%, Zn 47%; stretches Zn–Se"}, {"frequency_cm-1": 244, "symmetry": "E", "area_percent_of_strongest": "<1", "kinetic_energy_and_motion": "S 73%, Zn 27%; stretches Zn–S"}, {"frequency_cm-1": 244, "symmetry": "E", "area_percent_of_strongest": 87, "kinetic_energy_and_motion": "S 73%, Zn 27%; stretches Zn–S"}, {"frequency_cm-1": 245, "symmetry": "A1", "area_percent_of_strongest": 5, "kinetic_energy_and_motion": "Zn 52%, Se 48%; stretches Zn–Se"}, {"frequency_cm-1": 249, "symmetry": "A1", "area_percent_of_strongest": 24, "kinetic_energy_and_motion": "Zn 53%, Se 46%; stretches Zn–Se"}, {"frequency_cm-1": 319, "symmetry": "A1", "area_percent_of_strongest": 72, "kinetic_energy_and_motion": "S 78%, Zn 20%; stretches Zn–S"}, {"frequency_cm-1": 330, "symmetry": "A1", "area_percent_of_strongest": 6, "kinetic_energy_and_motion": "S 79%, Zn 21%; stretches Zn–S"}], "optical_modes_by_where_symmetry_allows_them": {"Raman and infrared": "19A1 + 19E"}, "mean_electronic_permittivity": 6.12}, "structure": {"cell": {"a": 3.962, "c": 32.532}, "sites": [["Zn", "1a", 0, 0, 0], ["Zn", "1a", 0, 0, 0.1954], ["Zn", "1a", 0, 0, 0.3905], ["Zn", "1a", 0, 0, 0.5936], ["Zn", "1a", 0, 0, 0.7967], ["Zn", "1b", "1/3", "2/3", 0.0934], ["Zn", "1b", "1/3", "2/3", 0.2888], ["Zn", "1b", "1/3", "2/3", 0.4921], ["Zn", "1b", "1/3", "2/3", 0.6952], ["Zn", "1b", "1/3", "2/3", 0.8982], ["Se", "1a", 0, 0, 0.1197], ["Se", "1a", 0, 0, 0.3151], ["Se", "1a", 0, 0, 0.5182], ["Se", "1a", 0, 0, 0.7213], ["Se", "1a", 0, 0, 0.9243], ["Se", "1b", "1/3", "2/3", 0.4166], ["Se", "1b", "1/3", "2/3", 0.6197], ["Se", "1b", "1/3", "2/3", 0.8228], ["S", "1b", "1/3", "2/3", 0.0215], ["S", "1b", "1/3", "2/3", 0.2169]], "relaxed_in": "r²SCAN", "starting_structure": "a calculated one from the Alexandria database"}, "ground_state": {"method": "r²SCAN", "program": "dft", "energy_above_hull_meV_per_atom": 12, "magnetic_order": "none"}, "notes_on_the_results": {"notes": ["Its lines under 50 cm⁻¹ aren't counted among the strongest, in the shares or in the efficiencies. They lie close to the laser's own line, and their areas go nearly as the inverse square of an unsure frequency. As calculated, and in percent of the strongest line above 50 cm⁻¹, those areas are 6 at 22, under 1 at 22, under 1 at 39, 2 at 40 and under 1 at 49 cm⁻¹.", "The line at 180 cm⁻¹ is 97% as strong as the strongest, so a small error could make them change places.", "In the vibration at 51 cm⁻¹, with the largest move of an atom taken as 0.1 Å, the first-order changes of length include +0.01 to +0.02 Å for Zn–S (2.34 to 2.39 Å long) and −0.03 to +0.02 Å for Zn–Se (2.44 to 2.46 Å long, and changing most at 2.45).", "For the three strongest lines above 50 cm⁻¹, the sites with at least 15% of the kinetic energy are: none in the A1 line at 51 cm⁻¹; Zn7 (21%) in the A1 line at 180 cm⁻¹; S2 (41%), S1 (32%) and Zn2 (15%) in the E line at 244 cm⁻¹. An element's sites are numbered in the structure's order.", "With a least direct gap of only 1.92 eV in r²SCAN, the Raman strengths are rough, and in our test a gap of 1.2 eV gave ZnO the wrong strongest line. They grow fast as a gap narrows, so any error in the gap shows in them, and a laser of 2.33 eV that is near the real gap, or above it, gives other strengths, by resonance."]}, "run_times": {"this_property": ["r²SCAN DFPT Γ-point phonons, permittivity and Born charges with their ground state (20 atoms, 49 k-points, 162-point k-mesh for the density and further k-points of its own for the field's response): 5.0 min on 16 vCPUs (Intel Xeon).", "r²SCAN DFPT Raman tensors and χ⁽²⁾ with their ground state (20 atoms, 36 k-points, 288-point k-mesh for the density and further k-points of its own for the field's response): 20 min on 16 vCPUs (Intel Xeon).", "Together these used 6.7 vCPU-hours."]}}